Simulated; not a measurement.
{"formula": "CeMgZn2", "space_group": "Fm-3m", "property": "Bader charges", "method": {"name": "r²SCAN, with Bader's analysis of the density", "program": "our DFT code", "known_error": "In our tests on over 100 crystals, our DFT code's and VASP's mean charges of an element differed by 0.01 e in the median, and by about 0.3 e at most, in perchlorates, where our DFT code's match a calculation with all the electrons."}, "notes": ["A Bader charge is not an oxidation state: in a salt it's usually smaller, and in an alloy it also counts how the atoms share the space.", "Our own script averages the atoms' charges, and gives any maximum of the density on a bond between two like atoms of a non-metal or metalloid to those atoms.", "Electrons between the atoms, as in an electride, count as an atom's unless the density has a maximum there.", "The remaining notes are on the crystal's structure and ground state.", "r²SCAN leaves the 4f electron of trivalent Ce at the Fermi level, which can make an insulator a metal. A partly filled 4f shell has several states in r²SCAN, and a calculation can end in one that is up to 0.1 eV per atom above the lowest.", "r²SCAN can give a metal moments that are too large, or that the real one lacks, and can choose the wrong order."], "caution": "The crystal's structure or ground state is in some doubt; see the notes after the results.", "values": {"mean_charges_e": {"Ce": 1.14, "Mg": 1.45, "Zn": -1.3}, "mean_basin_volumes_Å3": {"Ce": 22.6, "Mg": 7.5, "Zn": 27.1}}, "structure": {"cell": {"a": 6.962}, "sites": [["Ce", "4a", 0, 0, 0], ["Mg", "4b", 0.5, 0.5, 0.5], ["Zn", "8c", 0.25, 0.25, 0.25]], "relaxed_in": "r²SCAN", "starting_structure": "a measured one from the Crystallography Open Database"}, "ground_state": {"method": "r²SCAN", "program": "our DFT code", "energy_above_hull_meV_per_atom": 0, "magnetic_order": "ferromagnetic", "kind_of_order_is_decided_in_this_method": false}, "notes_on_the_results": {"notes": ["The remaining notes are on the crystal's structure and ground state.", "The magnetic order is undecided, since an order that lay near or below parallel spins in rougher runs has no final run on this structure."]}, "run_times": {"this_property": ["Our DFT code, r²SCAN single point with Bader charges (16 atoms, 245 k-points, spin-polarised): 76 s on 16 vCPUs (AMD EPYC)."]}}